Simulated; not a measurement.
{"formula": "Ba3SrTi4O12", "space_group": "I4mm", "property": "core-level binding energy in X-ray photoemission", "of": {"line": "Ba 3d5/2"}, "method": {"name": "HSE06 without the valence electrons' spin–orbit coupling, with a core electron taken out of one atom in a supercell of 80 atoms, and the valence electrons relaxed (ΔSCF)", "program": "dft", "known_error": "In our tests without moments, this calculation in HSE06 put 15 measured lines of elements past Ti too low by 0.4 to 2.8 eV, and in our runs it put the 3d lines of Ba and Cs about 5 eV below estimates that add r²SCAN's shift to the metal's measured line, so only differences between one element's crystals should be set against measurements."}, "notes": ["The hole leaves the supercell charged. The DFT code adds 0.38 eV for its periodic images, with the electrons' permittivity of 5.1 to 5.7 that it gives in r²SCAN.", "Counted from the valence band's top, an energy tells as much of that top as of the atom's charge, and a spectrum that is counted from the Fermi level would lie higher.", "The sites of Ba are numbered as the structure lists them, and a value without a site is the mean over its atoms.", "The energies are the calculation's own, with no measured line to set their scale. In the supercell, the DFT code's search for a lower state of the electrons was off. Satellites, vibrations and surfaces are left out.", "The remaining notes are on the crystal's structure and ground state.", "The gap in r²SCAN is typically 20 to 30% too narrow, by our tests."], "structure": {"cell": {"a": 7.912, "c": 8.123}, "sites": [["Ba", "2a", 0, 0, 0], ["Ba", "4b", 0, 0.5, 0.0006], ["Sr", "2a", 0, 0, 0.5089], ["Ti", "8c", 0.2492, 0.2492, 0.2591], ["O", "8c", 0.2466, 0.2466, 0.4848], ["O", "8d", 0.2476, 0, 0.7399], ["O", "8d", 0.2492, 0, 0.2408]], "relaxed_in": "r²SCAN", "starting_structure": "an ordered model of a disordered alloy, made by putting other elements into a structure from the Materials Project or the Crystallography Open Database and relaxing it with the learned potential PET-OMat"}, "values": {"binding_energy_from_the_valence_band_top_eV": 772.5, "binding_energy_from_the_valence_band_top_by_site_eV": {"Ba1": 772.52, "Ba2": 772.48}, "counted_from": "the valence band's top"}, "ground_state": {"method": "r²SCAN", "program": "dft", "energy_above_hull_meV_per_atom": 6, "magnetic_order": "none"}, "notes_on_the_results": {"notes": ["The same calculation in plain r²SCAN gives a mean of 776.14 eV. Part of that difference is the core's own, and alike in all of the element's crystals."]}, "run_times": {"this_property": ["HSE06 single point (20 atoms, 36 k-points): 35 s on 16 vCPUs (AMD EPYC).", "r²SCAN DFPT permittivity and Born charges with their ground state (20 atoms, 72 k-points, further k-points of its own for the field's response): 20 s on 16 vCPUs (AMD EPYC).", "pydefect, image-charge correction: 2 s on 4 vCPUs (AMD EPYC).", "HSE06 ΔSCF core-level binding energy from a ground state and a spin-polarised core-hole run, 2 runs (80 atoms, 9 k-points): 16 to 20 min each on 32 vCPUs (AMD EPYC).", "r²SCAN single point (20 atoms, 36 k-points): 12 s on 4 vCPUs (AMD EPYC).", "r²SCAN ΔSCF core-level binding energy from a ground state and a spin-polarised core-hole run, 2 runs (80 atoms, 9 k-points): 87 s to 2.1 min each on 16 vCPUs (AMD EPYC).", "Together these used 20 vCPU-hours."]}}